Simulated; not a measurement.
{"formula": "Na3Ag3CdBr8", "space_group": "R-3m", "property": "band gap", "method": {"name": "HSE06, without phonons or spin–orbit coupling, but for the values that name the coupling", "program": "dft", "known_error": "In our tests on 80 compounds of Cu or Ag, HSE06 missed the measured gap by 0.35 eV on average, and was usually too narrow."}, "notes": ["Coordinates of k are in the reciprocal axes of the conventional cell."], "structure": {"cell": {"a": 8.191, "c": 20.149}, "sites": [["Na", "9d", 0.5, 0, 0.5], ["Ag", "9e", 0.5, 0, 0], ["Cd", "3a", 0, 0, 0], ["Br", "6c", 0, 0, 0.252], ["Br", "18h", 0.1622, 0.8378, 0.0789]], "relaxed_in": "r²SCAN+rVV10", "starting_structure": "a calculated one from the Alexandria database"}, "values": {"band_gap_eV": 3.57, "gap_type": "indirect", "valence_top_at": "zone-boundary point k = (0, 0, 1.5)", "conduction_bottom_at": "Γ", "least_direct_gap_eV": 3.62, "least_direct_gap_at": "Γ", "band_gap_with_spin_orbit_eV": 3.49}, "ground_state": {"method": "r²SCAN+rVV10", "program": "dft", "energy_above_hull_meV_per_atom": 14, "band_gap_eV": 2.77, "magnetic_order": "none"}, "notes_on_the_results": {"notes": ["The gap with spin–orbit coupling is HSE06's, less the 0.08 eV that the coupling takes from the gap in r²SCAN on this structure.", "The remaining notes are on the crystal's structure and ground state.", "The crystal's relaxation began in space group C2/m with 15 atoms in the primitive cell, and ended within 0.03 Å of the higher symmetry of space group R-3m."]}, "run_times": {"this_property": ["HSE06 single point with band energies (15 atoms, 3×3×3 k-mesh, bands at 3 k-points): 34 s on 16 vCPUs (Intel Xeon).", "r²SCAN single point, 2 runs (15 atoms): 13 s (3×3×3 k-mesh) and 16 s (5×5×5 k-mesh) on 4 vCPUs (Intel Xeon).", "r²SCAN single point with band energies, 3 runs (15 atoms, 3×3×3 k-mesh): from 12 s (bands at 11 k-points) to 34 s (bands at 35 k-points) on 4 vCPUs (Intel Xeon), summing to 65 s.", "r²SCAN+SOC single point with band energies (15 atoms, 3×3×3 k-mesh, with a search for the band edges over many further k-points): 13 s on 16 vCPUs (Intel Xeon).", "Together these used 19 vCPU-minutes.", "Of these, the runs added for a study of the band edges with spin–orbit coupling (methods run: r²SCAN, r²SCAN+SOC) used 9.7 vCPU-minutes.", "A calculation may also rest on runs that weren't added for it."]}}